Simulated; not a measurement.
{"formula": "Sr3In2Sn2", "space_group": "Immm", "property": "plasma frequency and Fermi velocity", "method": {"name": "r²SCAN", "program": "The DFT code and BoltzTraP2 26.3.1", "known_error": "In our tests on 28 metals, its plasma frequencies missed the measured ones by 13% in the median and were mostly too high, most of all in the magnets Fe and FeSn, at 1.7 and 2.6 times the measured."}, "notes": ["BoltzTraP2 interpolated the bands from 433 irreducible k-points. The sums over the Fermi surface are at 300 K, without spin–orbit coupling. The plasma frequency is Drude's, unscreened. All electrons are taken to have one mean free path λ, which isn't calculated. Correlations that make electrons heavier are left out."], "structure": {"cell": {"a": 4.618, "b": 5.011, "c": 20.668}, "sites": [["Sr", "2a", 0, 0, 0], ["Sr", "4j", 0.5, 0, 0.1838], ["In", "4i", 0, 0, 0.4335], ["Sn", "4j", 0.5, 0, 0.3521]], "relaxed_in": "r²SCAN", "starting_structure": "a calculated one from the Alexandria database"}, "values": {"plasma_frequency_eV": 2.4, "rms_fermi_velocity_1e5_m_per_s": 5.31, "resistivity_times_mean_free_path_1e-16_ohm_m2": 46.7, "lowest_plasma_frequency_eV": 1.07, "highest_plasma_frequency_eV": 2.93, "resistivity_times_mean_free_path_along_best_axis_1e-16_ohm_m2": 28.1, "resistivity_times_mean_free_path_along_worst_axis_1e-16_ohm_m2": 263}, "ground_state": {"method": "r²SCAN", "program": "dft", "energy_above_hull_meV_per_atom": 30, "magnetic_order": "none"}, "notes_on_the_results": {"notes": ["The plasma frequency is 2.93 eV along a, 2.75 along b and 1.07 along c, with a root mean square of 2.40. On their own k-mesh, these sums have 0.27 states per eV and atom at the Fermi level.", "The resistivity times λ is 28.1 × 10⁻¹⁶ Ω m² along a, 40.4 along b and 263 along c, with a harmonic mean of 46.7."]}, "run_times": {"this_property": ["r²SCAN single point with band energies (7 atoms, 200 k-points, bands at 62 k-points): 22 s on 4 vCPUs (AMD EPYC).", "r²SCAN single point with band energies, 4 runs (7 atoms, 200 k-points): from 11 s (bands at 192 k-points) to 16 s (bands at 320 k-points) on 16 vCPUs (AMD EPYC), summing to 55 s.", "BoltzTraP2, band interpolation and Boltzmann transport, 3 runs (7 atoms, 3 bands): from 3 s (62 irreducible k-points) to 4 s (433 irreducible k-points) on 4 vCPUs (AMD EPYC), summing to 10 s.", "Together these used 17 vCPU-minutes."]}}